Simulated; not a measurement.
{"material": "La2Pd2Pb", "space_group": "P4/mbm (127)", "method": "Plane-wave PAW DFT in our DFT code, on a perfect, fully ordered crystal, which may really be disordered, or stable only at another pressure or temperature. The main method, r²SCAN, relaxed it at 0 K within its space group, and searched its primitive cell for a lower electronic or magnetic state. Its Fermi surface is in r²SCAN, PBEsol, LAK (the meta-GGA of Lebeda, Aschebrock and Kümmel), HSE06 and r²SCAN with spin–orbit coupling, all from that structure and any moments, with no further search. Spin–orbit coupling is left out unless it's named. The interpolated bands were cut into sheets at a row of energies, for a thermal mean at 295 K, and Chambers's formula was summed over the electrons' semiclassical orbits on them, without magnetic breakdown. Except in any section on phonons, the scattering isn't calculated. Every state is assumed to have either the same mean free path λ or the same relaxation time, whose size then cancels from the weak-field Hall coefficient. In r²SCAN, PBEsol and r²SCAN with spin–orbit coupling the sheets are the program's coarser ones, since the run with the usual ones failed. The Hall tensors for assumed scattering in r²SCAN, PBEsol and r²SCAN with spin–orbit coupling, at 295 K, and any bands' parts of them, come instead from further runs, in which our own code summed the weak-field limit of Chambers's formula over the sheets' triangles, with no orbits. Those sheets were cut at the usual accuracy, though in PBEsol without the program's optional refinement.", "definitions": "The Hall tensor R is that of E = (R B) × J, and is negative for electrons. Its mean is a third of its trace. The Hall density is 1/|eR|, from that mean, and counts the carriers only for a single round pocket. ρλ is the resistivity times an equal path, and its mean is that of the mean conductivity. The Hall mobility is the size of the mean R over the mean resistivity, so in an anisotropic metal it mixes directions. It's left out where the anisotropy is extreme, or puts it above the mobility for every choice of axes. The ballistic conductance is per area of the named plane. x lies along a, y in the plane of a and b, and z at right angles to both.", "tests": "Our tests, as shares of a Hall tensor's largest component (or of 0.5e-10 m³/C, if that is more), for assumed scattering: in the main method, finer meshes and sheets moved about 4,000 metals' tensors at 0 K by a median 0.3%, about one in 100 by over 10%, and the worst by 56%. Our own sum over the triangles stands in for the orbits where the usual sheets failed, where ρλ differs over tenfold between directions, or where the tensors at 0 and 295 K lie very far apart. In PBEsol, VASP with BoltzTraP2 repeated 131 cells of up to 8 atoms within a median 2.5% for equal paths and 5% for equal times, though a tenth were over about 20% off, and the worst 73%. The finer settings moved the mean transverse magnetoresistance at 100 T nm by a median 0.3% of itself and up to 20%, where it's over 0.001%. HSE06's k-mesh is twice as coarse as the others', and neither it nor the phonons' meshes were tested.", "lab_check": "Our Hall coefficients missed their lab check, which was fixed beforehand for equal paths. In 15 nonmagnetic compounds at room temperature, two of them silicides and none an aluminide, the main method's differed from the measured ones by a median 59%, with one sign wrong, and 5 of 14 elements' signs were wrong too. For equal times the compounds' differed by 57%, with no sign wrong. With the phonons' own scattering they differed by 39%, with no sign wrong, in the 14 that gave a value. Most of the measurements are of films or were read off figures, and three doubtful ones were left out. Other studies of three of our worst misses, which we looked for only afterwards, differ from those used by up to tenfold and lie nearer to ours, so these figures may overstate our errors up to twofold.", "series": ["Crystals in P4/mbm with 2 Pb, 4 Pd and 4 X in the primitive cell: Hall coefficients"], "doubts": ["Some of these results are doubtful; see the notes after them."], "with_the_phonons'_scattering": "Its phonons weren't calculated, so its stability is unchecked too.", "Hall_coefficient_at_295_K_for_assumed_scattering_1e-10_m3_C": {"r²SCAN": {"equal_mean_free_paths": {"field along a": 0.717, "field along c": -2.47, "mean": -0.344}, "equal_relaxation_times": {"field along a": 2.46, "field along c": 0.187, "mean": 1.7}}, "PBEsol": {"equal_mean_free_paths": {"field along a": -0.169, "field along c": -2.79, "mean": -1.04}, "equal_relaxation_times": {"field along a": 1.29, "field along c": -0.898, "mean": 0.563}}, "LAK": {"equal_mean_free_paths": {"field along a": 0.861, "field along c": -1.73, "mean": -0.003}, "equal_relaxation_times": {"field along a": 2.84, "field along c": 0.043, "mean": 1.91}}, "HSE06": {"equal_mean_free_paths": {"field along a": 0.601, "field along c": -1.41, "mean": -0.068}, "equal_relaxation_times": {"field along a": 2.85, "field along c": -0.05, "mean": 1.88}}, "r²SCAN with spin–orbit coupling": {"equal_mean_free_paths": {"field along a": 0.969, "field along c": -1.43, "mean": 0.171}, "equal_relaxation_times": {"field along a": 1.72, "field along c": -1.17, "mean": 0.756}}}, "its_mean_for_equal_paths": {"sign": "The methods disagree on its sign.", "range_across_methods_1e-10_m3_C": 1.21, "as_percent_of_their_mean_size": 370.0, "equal_times_give_the_opposite_sign_in": ["r²SCAN", "PBEsol", "HSE06"]}, "from_that_mean": {"r²SCAN with spin–orbit coupling": {"sign": "as of holes", "Hall_density_1e22_per_cm3": 36.5, "Hall_density_per_atom": 9.24, "Hall_mobility_for_each_nm_of_path_cm2_V_s": 0.0795}}, "by_band_in_r²SCAN_for_equal_paths": {"about": "The bands near the Fermi level, upwards in energy, but for those with next to no part. Two that a screw axis sticks together on a face of the zone count as one.", "bands": [{"percent_of_the_conductivity": 46.4, "part_of_the_mean_Hall_coefficient_1e-10_m3_C": 3.29}, {"percent_of_the_conductivity": 53.5, "part_of_the_mean_Hall_coefficient_1e-10_m3_C": -3.55}, {"percent_of_the_conductivity": 0.1, "part_of_the_mean_Hall_coefficient_1e-10_m3_C": -0.086}]}, "magnetoresistance": {"about": "The rise of the resistivity in a field, in % and to no finer than 0.001, for equal paths. It depends only on the field times the path. A mean is over fields and currents along x, y and z. These values have no lab check.", "transverse_mean": {"r²SCAN": {"100 T nm": 2.1, "1000 T nm": 47.0}, "PBEsol": {"100 T nm": 2.2, "1000 T nm": 51.0}, "LAK": {"100 T nm": 2.0, "1000 T nm": 48.0}, "HSE06": {"100 T nm": 1.8, "1000 T nm": 47.0}, "r²SCAN with spin–orbit coupling": {"100 T nm": 2.6, "1000 T nm": 56.0}}, "longitudinal_mean": {"r²SCAN": {"100 T nm": 0.79, "1000 T nm": 8.8}, "PBEsol": {"100 T nm": 0.88, "1000 T nm": 9.8}, "LAK": {"100 T nm": 0.76, "1000 T nm": 8.5}, "HSE06": {"100 T nm": 0.77, "1000 T nm": 9.0}, "r²SCAN with spin–orbit coupling": {"100 T nm": 0.61, "1000 T nm": 6.6}}, "in_r²SCAN_at_100_T_nm": {"field along x": {"current along x": 0.88, "current along y": 2.8, "current along z": 1.2}, "field along y": {"current along x": 2.8, "current along y": 0.88, "current along z": 1.2}, "field along z": {"current along x": 2.2, "current along y": 2.2, "current along z": 0.62}}}, "Fermi_surface": {"r²SCAN": {"rho_lambda_1e-16_ohm_m2": {"along a": 21.6, "along c": 17.5, "mean": 20.0}, "mean_speed_1e5_m_s": 5.24, "ballistic_conductance_1e15_S_m2": {"(001)": 0.38, "(100)": 0.336, "(110)": 0.344, "(101)": 0.392, "(111)": 0.395}}, "PBEsol": {"rho_lambda_1e-16_ohm_m2": {"along a": 20.3, "along c": 17.1, "mean": 19.1}, "mean_speed_1e5_m_s": 4.87, "ballistic_conductance_1e15_S_m2": {"(001)": 0.393, "(100)": 0.356, "(110)": 0.367, "(101)": 0.407, "(111)": 0.411}}, "LAK": {"rho_lambda_1e-16_ohm_m2": {"along a": 22.7, "along c": 18.0, "mean": 20.9}, "mean_speed_1e5_m_s": 5.23, "ballistic_conductance_1e15_S_m2": {"(001)": 0.366, "(100)": 0.321, "(110)": 0.326, "(101)": 0.379, "(111)": 0.381}}, "HSE06": {"rho_lambda_1e-16_ohm_m2": {"along a": 22.9, "along c": 17.6, "mean": 20.8}, "mean_speed_1e5_m_s": 5.96, "ballistic_conductance_1e15_S_m2": {"(001)": 0.369, "(100)": 0.321, "(110)": 0.324, "(101)": 0.384, "(111)": 0.386}}, "r²SCAN with spin–orbit coupling": {"rho_lambda_1e-16_ohm_m2": {"along a": 24.0, "along c": 17.8, "mean": 21.5}, "mean_speed_1e5_m_s": 4.75, "ballistic_conductance_1e15_S_m2": {"(001)": 0.367, "(100)": 0.301, "(110)": 0.313, "(101)": 0.375, "(111)": 0.377}}}, "at_0_K": {"Hall_coefficient_1e-10_m3_C": {"r²SCAN": {"equal_mean_free_paths": {"field along a": 0.188, "field along c": -3.16, "mean": -0.927}, "equal_relaxation_times": {"field along a": 2.39, "field along c": 0.203, "mean": 1.66}}}, "largest_change_of_a_component_with_finer_meshes_and_sheets_in_r²SCAN": {"equal_mean_free_paths": {"1e-10_m3_C": 0.005, "percent_of_the_largest_component": 0.2}, "equal_relaxation_times": {"1e-10_m3_C": 0.018, "percent_of_the_largest_component": 0.7}}}, "copper_calculated_likewise": {"Hall_coefficient_at_295_K_1e-10_m3_C": {"with_the_phonons'_scattering": {"r²SCAN": -0.399, "PBEsol": -0.389, "RPBE": -0.477}, "equal_mean_free_paths": {"r²SCAN": -0.357, "PBEsol": -0.358, "LAK": -0.35, "HSE06": -0.375}, "equal_relaxation_times": {"r²SCAN": -0.452, "PBEsol": -0.453, "LAK": -0.444, "HSE06": -0.472}}, "transverse_magnetoresistance_at_100_T_nm_percent": {"r²SCAN": 0.027, "PBEsol": 0.027, "LAK": 0.027, "HSE06": 0.028}}, "structure_in_r²SCAN": {"conventional_cell": {"lengths_A": [8.0358, 8.0358, 3.9199], "angles_deg": [90.0, 90.0, 90.0]}, "primitive_vectors_A": [[8.0358, 0.0, 0.0], [0.0, 8.0358, 0.0], [0.0, 0.0, 3.9199]], "fractional_sites": [["La", 0.1789, 0.6789, 0.0], ["La", 0.8211, 0.3211, 0.0], ["La", 0.3211, 0.1789, 0.0], ["La", 0.6789, 0.8211, 0.0], ["Pd", 0.3765, 0.8765, 0.5], ["Pd", 0.6235, 0.1235, 0.5], ["Pd", 0.1235, 0.3765, 0.5], ["Pd", 0.8765, 0.6235, 0.5], ["Pb", 0.0, 0.0, 0.5], ["Pb", 0.5, 0.5, 0.5]]}, "notes_on_the_results": {"doubts": ["The mean Hall coefficient's sign depends on the scattering: r²SCAN's for equal paths is the opposite of that for equal times, and so may be wrong.", "In r²SCAN its bands' parts of the mean Hall coefficient for equal paths nearly cancel, so unequal scattering could change even its sign."]}, "run_times": ["r²SCAN relaxation of the crystal, with a search for lower electronic states, in our DFT code (10 atoms): 190 s on 32 vCPUs (Intel Xeon).", "r²SCAN Fermi sheets at 295 K, with their orbits in a magnetic field, in our DFT code, in which at least one calculation stopped for want of memory: 56 s on 16 vCPUs (AMD EPYC).", "r²SCAN Fermi sheets at 295 K, with their orbits in a magnetic field, in our DFT code (10 atoms): 43 s on 16 vCPUs (Intel Xeon).", "r²SCAN Fermi sheets at 0 K, with their orbits in a magnetic field, in our DFT code, 2 runs (10 atoms): 28 to 56 s each on 16 vCPUs (AMD EPYC).", "PBEsol Fermi sheets at 295 K, with their orbits in a magnetic field, in our DFT code, in which at least one calculation stopped for want of memory: 104 s on 16 vCPUs (AMD EPYC).", "PBEsol Fermi sheets at 295 K, with their orbits in a magnetic field, in our DFT code (10 atoms): 34 s on 16 vCPUs (Intel Xeon).", "LAK Fermi sheets at 295 K, with their orbits in a magnetic field, in our DFT code (10 atoms): 209 s on 16 vCPUs (AMD EPYC).", "HSE06 Fermi sheets at 295 K, with their orbits in a magnetic field, in our DFT code (10 atoms): 337 s on 16 vCPUs (Intel Xeon).", "r²SCAN with spin–orbit coupling Fermi sheets at 295 K, with their orbits in a magnetic field, in our DFT code, in which at least one calculation stopped for want of memory: 686 s on 16 vCPUs (Intel Xeon).", "r²SCAN with spin–orbit coupling Fermi sheets at 295 K, with their orbits in a magnetic field, in our DFT code (10 atoms): 109 s on 16 vCPUs (Intel Xeon).", "r²SCAN Fermi sheets at 295 K, for the sum over their triangles, in our DFT code (10 atoms): 207 s on 16 vCPUs (AMD EPYC 9755).", "PBEsol Fermi sheets at 295 K, for the sum over their triangles, in our DFT code (10 atoms): 34 s on 16 vCPUs (AMD EPYC).", "r²SCAN with spin–orbit coupling Fermi sheets at 295 K, for the sum over their triangles, in our DFT code, 2 runs (10 atoms): 171 to 501 s each on 16 vCPUs (AMD EPYC, Intel Xeon)."]}